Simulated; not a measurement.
{"formula": "Cs3La2SmS6", "space_group": "C2/m", "property": "refractive index and optical absorption", "method": {"name": "r²SCAN+rVV10 by independent particles, moved to HSE06's gap, without excitons, local fields, phonons or spin–orbit coupling", "program": "our DFT code", "known_error": "We have no test with 4f electrons held in the core, and in our tests on 54 other crystals with direct gaps over 1.2 eV, it missed the refractive index measured below the gap by 3% on average."}, "notes": ["The 4f electrons of Sm are held in the core, so every transition from or to them is missing, and the real crystal can absorb light below these onsets. r²SCAN+rVV10 misplaces the f levels of La, so the transitions from or to them are unreliable.", "The onsets share the error of HSE06's gap. In our tests on six semiconductors with 4f electrons in the core, HSE06's gap was narrower than the measured one, mostly an edge of absorption, by 0.35 eV on average and by up to 0.6.", "Coordinates of k are in the reciprocal axes of the conventional cell.", "The remaining notes are on the crystal's structure and ground state.", "Sm is calculated as trivalent, with its 4f electrons held in the core, so their moment and levels are left out. Its PAW file is pslibrary's, regenerated with an added f projector that was set by agreement with VASP.", "Sm's empty 4f level may really lie below the conduction band, and narrow the gap.", "The gap in r²SCAN+rVV10 is usually too narrow, unless a real 4f level lies inside it."], "structure": {"cell": {"a": 7.37, "b": 12.765, "c": 8.403, "beta": 107}, "sites": [["Cs", "2a", 0, 0, 0], ["Cs", "4g", 0, 0.3325, 0], ["La", "4h", 0, 0.1666, 0.5], ["Sm", "2d", 0, 0.5, 0.5], ["S", "4i", 0.2371, 0, 0.6886], ["S", "8j", 0.2256, 0.3371, 0.6881]], "relaxed_in": "r²SCAN+rVV10", "starting_structure": "a calculated one from the Alexandria database"}, "values": {"refractive_index_at_long_wavelengths": 2.15, "electronic_permittivity": 4.63, "refractive_index_at_589_nm": 2.25, "refractive_index_at_589_nm_by_polarisation": {"perpendicular to the ab plane": 2.19, "along b": 2.28, "along a": 2.28}, "birefringence_at_long_wavelengths": 0.075, "birefringence_at_589_nm": 0.093, "abbe_number": 14, "onset_of_direct_absorption_at_1_per_μm_eV": 3.48, "onset_above_band_gap_eV": 0.26, "onset_of_direct_absorption_at_10_per_μm_eV": 3.67, "direct_absorption_at_589_nm_per_μm": 0, "efficiency_of_an_ideal_solar_cell_0.5_μm_thick_by_direct_absorption_percent": 1.3}, "ground_state": {"method": "r²SCAN+rVV10", "program": "our DFT code", "energy_above_hull_meV_per_atom": 4, "magnetic_order_without_4f_moments": "none"}, "notes_on_the_results": {"notes": ["Every transition is moved up by 0.60 eV, which makes the least direct gap 3.38 eV, as in HSE06. The band gap in HSE06 is 3.22 eV, and without phonons nothing is absorbed between the two.", "The transition across r²SCAN+rVV10's least direct gap, at a point near k = (0.5, 0.39, −0.5), is forbidden or nearly so: its Kane energy 2|p|²/m is under 0.01 eV. The first transition at that point whose mean Kane energy is 1 eV or more lies 0.14 eV higher.", "The polarisations' onsets lie close together: their spread, from where one reaches 1 per μm to where all do, is 0.02 eV.", "Up to 10 eV, the mean ε₂, smoothed by 0.1 eV, has peaks of 4.4 at 4.5 eV, 4.9 at 5.1 eV and 8.6 at 7.7 eV."]}, "run_times": {"this_property": ["Our DFT code, HSE06 single point with band energies (12 atoms, 3×3×3 k-mesh, bands at 8 k-points): 4.6 min on 16 vCPUs (Intel Xeon).", "Our DFT code, r²SCAN+rVV10 single point with independent-particle optics (12 atoms, 48 k-points, 143 bands, k·p interpolation between the k-points): 2.0 min on 4 vCPUs (Intel Xeon).", "Our DFT code, r²SCAN+rVV10 single point with independent-particle optics (12 atoms, 48 k-points, 1 k-point for the optics, 57 empty bands): 43 s on 4 vCPUs (Intel Xeon).", "Together these used 85 vCPU-minutes."]}}